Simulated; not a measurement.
{"formula": "Ti3Ni3Rh", "space_group": "P6_3/m", "property": "electric field gradients and quadrupole couplings", "method": {"name": "r²SCAN", "program": "our DFT code", "known_error": "In our tests on 74 crystals, 83 quadrupole couplings of various elements lay typically 10% from the measured ones, and within 25% four times in five, though small ones can be far off."}, "notes": ["The gradients are for atoms at rest. Vzz is the tensor's principal value of largest size. A coupling is the size of eQVzz/h, for the isotope's tabulated quadrupole moment Q (Stone, IAEA, INDC(NDS)-0833, 2021).", "The gradient at Ni is less sure than the known error says. In our repeats of gradients over 0.3 × 10²¹ V/m² that passed our other checks, our DFT code's and VASP's sizes differed by over a quarter at 17 of 48 sites of Ni and 12 of 44 of Ir, against 4% of all others."], "caution": "Some of these results are doubtful; see the notes after them.", "structure": {"cell": {"a": 7.08, "c": 4.285}, "sites": [["Ti", "6h", 0.4329, 0.0921, 0.25], ["Ni", "6h", 0.0445, 0.8224, 0.25], ["Rh", "2c", "1/3", "2/3", 0.25]], "relaxed_in": "r²SCAN", "starting_structure": "a calculated one from the Alexandria database"}, "values": {"sites": {"Ti": {"Vzz_1e21_V_per_m2": 1.79, "asymmetry": 0.03, "Vzz_axis": "at right angles to c", "isotope": "49Ti", "quadrupole_coupling_size_MHz": 10.7, "highest_NQR_line_MHz": 2.29}, "Ni": {"Vzz_1e21_V_per_m2": 5.52, "asymmetry": 0.65, "isotope": "61Ni", "quadrupole_coupling_size_MHz": 21.6, "highest_NQR_line_MHz": 11.5}, "Rh": {"Vzz_1e21_V_per_m2": -1.16, "asymmetry": 0.0}}}, "ground_state": {"method": "r²SCAN", "program": "our DFT code", "energy_above_hull_meV_per_atom": 90, "magnetic_order": "none"}, "notes_on_the_results": {"notes": ["Among the atoms of Ti, Vzz lies along 3 different directions.", "At Ni and Rh, a coarser mesh of k-points may change the gradient by up to a quarter, or by 0.04 × 10²¹ V/m² where it is small."]}, "run_times": {"this_property": ["Our DFT code, r²SCAN single point with electric field gradients, 2 runs (14 atoms): 15 s (588 k-points) and 26 s (1,215 k-points) on 16 vCPUs (Intel Xeon)."]}}